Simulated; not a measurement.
{"formula": "Mg2GeO4", "space_group": "Fddd", "property": "orbital make-up of the electronic states", "method": {"name": "r²SCAN, with Löwdin's projections of the states", "program": "our DFT code", "known_error": "In our tests on 61 crystals, our DFT code and VASP agreed within 0.05 eV on a centre and 1 point on a share nine times in ten, but another choice of orbitals often changes a share by 10 to 60% of itself, and typically moves a centre by 0.1 eV, or by 0.3 for an early metal's d and 0.7 for a metal's p."}, "notes": ["Our DFT code projects the states on free atoms' orbitals, made orthogonal by Löwdin's method, and our own script averages over energy, so counts and shares are approximate.", "A shell's centre is the mean energy of the middle 80% of its filled states, over all its element's atoms, and its marks are the means around their 10% and 90% points. Its count includes its share of the bonds, so a formally empty shell has one too.", "What a shell has below the lowest energy that is counted, as in the 2s bands of N, O and F, is left out, so its count can be short.", "Energies are from the valence-band top, and states are counted down to −12 eV, or −17 for Ge 4s. A shell may have gaps between its marks, so its centre is a mean and needn't be a level. Weight in a distant band can pull a mark far out, and the centre too.", "The shares of the highest filled and the lowest empty state are means over any states that are degenerate with them. Those within 0.3 eV can differ, since a flatter band nearby can outweigh that state.", "The remaining notes are on the crystal's structure and ground state.", "The gap in r²SCAN is typically 20 to 30% too narrow, by our tests."], "caution": "Some of these results are doubtful; see the notes after them.", "structure": {"origin_choice": 2, "cell": {"a": 5.995, "b": 9.602, "c": 10.804}, "sites": [["Mg", "16f", 0.125, 0.4314, 0.125], ["Ge", "8a", 0.125, 0.125, 0.125], ["O", "32h", 0.0343, 0.2529, 0.4572]], "relaxed_in": "r²SCAN", "starting_structure": "a calculated one from the Alexandria database"}, "values": {"filled_shells": {"Ge 4s": {"electrons_per_atom": 0.5, "centre_eV": -6.36, "lower_mark_eV": -6.7, "upper_mark_eV": -5.4}, "Ge 4p": {"electrons_per_atom": 1.0, "centre_eV": -3.67, "lower_mark_eV": -4.5, "upper_mark_eV": -2.1}, "O 2p": {"electrons_per_atom": 5.2, "centre_eV": -2.04, "lower_mark_eV": -4.7, "upper_mark_eV": -0.5}}, "shares_within_0.3_eV_of_the_valence_band_top_percent": {"O 2p": 98, "the rest": 2}, "shares_within_0.3_eV_of_the_conduction_band_bottom_percent": {"Ge 4s": 13, "O 2p": 9, "the rest": 78}, "shares_of_the_highest_filled_state_percent": {"O 2p": 99, "the rest": 1}, "shares_of_the_lowest_empty_state_percent": {"Ge 4s": 13, "O 2p": 6, "the rest": 81}}, "ground_state": {"method": "r²SCAN", "program": "our DFT code", "energy_above_hull_meV_per_atom": 127, "magnetic_order": "none"}, "notes_on_the_results": {"notes": ["The rest of the states lies in shells that aren't named, such as most elements' outer s, or in no orbital, as between the atoms. At the conduction-band bottom it is so large that the named shells are a poor description. Most metals' empty p shells aren't projected on, so their neighbours' counts and shares take in part of that weight.", "The remaining notes are on the crystal's structure and ground state.", "The crystal lies 127 meV per atom above another structure of this formula, a measured one (COD 9010486) in space group Fd-3m."]}, "run_times": {"this_property": ["Our DFT code, r²SCAN single point with density of states (14 atoms, 6×6×6 k-mesh, 12×12×12 k-mesh for the density of states): 15 s on 16 vCPUs (AMD EPYC)."]}}